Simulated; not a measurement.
{"formula": "LiTaO3", "space_group": "R3c", "property": "relaxed structure and ground state", "method": {"name": "B3LYP", "program": "dft", "in_general": "The crystal is relaxed with density functional theory in a plane-wave PAW code, using B3LYP, a hybrid functional that was fitted to molecules, with a fifth of exact exchange, with spin. DFT starts from a learned potential's guess (PET-MAD or PET-OMat) where that lies near the starting structure, and from the starting structure too where the guess goes far. A few collinear magnetic orders are tried wherever a moment survives, and the relaxation keeps the starting symmetry unless such an order lowers it. All this is at 0 K, for perfectly ordered crystals, without zero-point energy, spin–orbit coupling, a Hubbard U or long-range dispersion forces. Here r²SCAN relaxes each crystal first and searches its magnetic orders. B3LYP then relaxes it again on a coarser k-mesh, and its energy is corrected to the usual mesh by the change that r²SCAN shows between the two. In HSE06, where we tested it, that leaves an error of about 2 meV per atom in an insulator, and up to 20 in a metal. Where both functionals give a crystal no moments and a gap of over 0.15 eV, and r²SCAN shows that the coarser mesh displaces its structure, that is corrected in the same way."}, "values": {"volume_Å3_per_atom": 10.75, "density_g_per_cm3": 7.29, "formation_energy_eV_per_atom": -2.998, "band_gap_eV": 5.62, "least_direct_gap_eV": 5.64, "magnetic_order": "none"}, "structure": {"cell": {"a": 5.174, "c": 13.91}, "sites": [["Li", "6a", 0, 0, 0], ["Ta", "6a", 0, 0, 0.2196], ["O", "18b", 0.0487, 0.342, 0.2888]], "relaxed_in": "B3LYP", "starting_structure": "a measured one from the Crystallography Open Database", "before_relaxation": {"space_group": "R3c", "cell": {"a": 5.154, "c": 13.783}, "sites": [["Li", "6a", 0, 0, 0], ["Ta", "6a", 0, 0, 0.2201], ["O", "18b", 0.0495, 0.3434, 0.289]]}}, "measured": ["Measured at 293 K: a = 5.154 Å and c = 13.783 Å (Hsu et al., Acta Crystallographica B, 1997; COD 2101846). The relaxed volume is 1.7% larger. In the measured cell, the relaxed fractional coordinates put every atom within 0.01 Å of its measured place."], "notes_on_the_results": {"notes": ["Relaxed LiTaO₃: space group R3c, 10 atoms in the primitive cell, 10.75 Å³ per atom, 7.29 g/cm³", "Neighbours: Li has 6 O (3 at 2.05 and 3 at 2.32 Å) [LiO₆ octahedron, uneven bonds, angles 72 to 111°]. Ta has 6 O (3 at 1.92 and 3 at 2.09 Å) [TaO₆ octahedron, angles 82 to 97°]. O has 2 Ta at 1.92 and 2.09 Å and 2 Li at 2.05 and 2.32 Å. The shortest Li–Ta distance is 3.05 Å, Li–Li 3.78 Å and Ta–Ta 3.78 Å.", "Formation energy: −2.998 eV per atom, from bcc Li (space group Im-3m), bcc Ta (space group Im-3m) and O₂ molecules.", "Magnetism: no moments.", "r²SCAN had relaxed the crystal to 10.51 Å³ per atom.", "Band gap (B3LYP): 5.62 eV, indirect, from a point near k = (0.03, 0.01, 0.51) to Γ. At their nearest, the two edges' k-points lie 0.24 Å⁻¹ apart. The least direct gap is 5.64 eV, at Γ. On this structure r²SCAN's gap is 4.26 eV, and its least direct gap is 4.28 eV. Here k is in the reciprocal axes of the conventional cell."]}, "run_times": {"this_calculation": ["r²SCAN single point, 4 runs (10 atoms): from 2 s (3×3×3 k-mesh) to 9 s (7×7×7 k-mesh) on 4 vCPUs (Intel Xeon), summing to 23 s.", "r²SCAN relaxation (10 atoms, 108 k-points, 5 steps): 4 s on 4 vCPUs (AMD EPYC 9R45).", "B3LYP relaxation (10 atoms, 3×3×3 k-mesh, 6 steps): 9 s on 16 vCPUs (AMD EPYC).", "r²SCAN single point with band energies, 3 runs (10 atoms, 108 k-points): from 5 s (bands at 11 k-points) to 9 s (bands at 15 k-points) on 4 vCPUs (Intel Xeon), summing to 21 s.", "B3LYP single point with band energies (10 atoms, 4×4×4 k-mesh, bands at 3 k-points): 10 s on 16 vCPUs (AMD EPYC).", "Together these used 8.3 vCPU-minutes."]}}